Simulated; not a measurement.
{"series": "Core levels after a step on several surfaces: Cu(dmap)₂ binds at X–H and loses dmap as Hdmap", "what_changes": "the surface", "about": "These values are gathered from the members' own records, and the series may have further members that aren't given here. A pair of members is compared in the methods that have both. The methods disagree on it if two put it in opposite orders, each by more than any stated margin, and it's otherwise too close to tell if one is within that margin. Signs are counted likewise. A percentage is null where the mean size is within the margin. Agreement between methods doesn't show that they're right.", "quantities": [{"quantity": "Cu 2p3/2 binding energy from the clean face's vacuum level, in eV", "methods_and_checks": ["Plane-wave PAW DFT in VASP 6.6.1, as the difference of total energies with and without a core hole, corrected on a surface for the hole's periodic images. Each functional takes the same structure, which r²SCAN+rVV10 in our DFT code relaxed, mostly from a learned potential's proposal. Each element's binding energies are tied to one measured line, so the functionals' agreement on their size shows little, and it's their changes between members that test them. The runs have a frozen core, and on our test molecules r²SCAN's 2p shifts of Al, Si, P and S were on average 6 to 7% larger than all-electron PySCF's, by up to 0.6 eV, and some metals' were off by as large a share or more. A small shift whose initial- and final-state parts nearly cancel can be off by a larger one. A member with unlike atoms of an element gives the sort that its note names. Unless the quantity names an element, that atom can be of another element from one member to the next, as the one that binds comes first. Outside metals each face has its own zero, its vacuum level, so a change of binding energy between faces includes that of their potentials, and spectra wouldn't show it as it stands. Members can differ in their site and coverage, and their own records have the known errors."], "members": [{"member": "Si(100)-(2×1), with one H on each dimer atom", "note": "2p3/2 of Cu in C5H12CuNO, bonded to O and N, and to 2 Si of the surface; its sort is unchecked against measurements", "r²SCAN": 937.58, "HSE06": 937.53, "PBEsol": 937.53}, {"member": "α-cristobalite SiO₂(101) with 4.9 single silanols per nm²", "note": "2p3/2 of Cu in C5H12CuNO, bonded to O and N, and to 2 O of the surface; its own record has a doubt; its sort is unchecked against measurements", "r²SCAN": 939.79, "HSE06": 940.32, "PBEsol": 939.5}], "agreement": {"margin": 0.1, "all methods": {"on_each_member's_sign": {"agree": 2, "disagree": 0}, "on_each_pair's_order": {"agree": 1, "disagree": 0}}, "HSE06 against r²SCAN": {"on_each_member's_sign": {"agree": 2, "disagree": 0}, "on_each_pair's_order": {"agree": 1, "disagree": 0}, "mean_difference": 0.24, "mean_absolute_difference_as_percent_of_the_mean_size": 0.0, "mean_absolute_difference_in_changes_between_members_as_percent_of_their_mean_size": 26.2}, "PBEsol against r²SCAN": {"on_each_member's_sign": {"agree": 2, "disagree": 0}, "on_each_pair's_order": {"agree": 1, "disagree": 0}, "mean_difference": -0.17, "mean_absolute_difference_as_percent_of_the_mean_size": 0.0, "mean_absolute_difference_in_changes_between_members_as_percent_of_their_mean_size": 10.9}}}, {"quantity": "O 1s binding energy from the clean face's vacuum level, in eV", "methods_and_checks": ["Plane-wave PAW DFT in VASP 6.6.1, as the difference of total energies with and without a core hole, corrected on a surface for the hole's periodic images. Each functional takes the same structure, which r²SCAN+rVV10 in our DFT code relaxed, mostly from a learned potential's proposal. Each element's binding energies are tied to one measured line, so the functionals' agreement on their size shows little, and it's their changes between members that test them. The runs have a frozen core, and on our test molecules r²SCAN's 2p shifts of Al, Si, P and S were on average 6 to 7% larger than all-electron PySCF's, by up to 0.6 eV, and some metals' were off by as large a share or more. A small shift whose initial- and final-state parts nearly cancel can be off by a larger one. A member with unlike atoms of an element gives the sort that its note names. Unless the quantity names an element, that atom can be of another element from one member to the next, as the one that binds comes first. Outside metals each face has its own zero, its vacuum level, so a change of binding energy between faces includes that of their potentials, and spectra wouldn't show it as it stands. Members can differ in their site and coverage, and their own records have the known errors."], "members": [{"member": "Si(100)-(2×1), with one H on each dimer atom", "note": "1s of O in C5H12CuNO, bonded to C and Cu; its sort is unchecked against measurements", "r²SCAN": 534.22, "HSE06": 534.02, "PBEsol": 534.41}, {"member": "α-cristobalite SiO₂(101) with 4.9 single silanols per nm²", "note": "1s of O in C5H12CuNO, bonded to C and Cu; its sort is unchecked against measurements", "r²SCAN": 537.05, "HSE06": 537.02, "PBEsol": 537.21}], "agreement": {"margin": 0.1, "all methods": {"on_each_member's_sign": {"agree": 2, "disagree": 0}, "on_each_pair's_order": {"agree": 1, "disagree": 0}}, "HSE06 against r²SCAN": {"on_each_member's_sign": {"agree": 2, "disagree": 0}, "on_each_pair's_order": {"agree": 1, "disagree": 0}, "mean_difference": -0.115, "mean_absolute_difference_as_percent_of_the_mean_size": 0.0, "mean_absolute_difference_in_changes_between_members_as_percent_of_their_mean_size": 6.0}, "PBEsol against r²SCAN": {"on_each_member's_sign": {"agree": 2, "disagree": 0}, "on_each_pair's_order": {"agree": 1, "disagree": 0}, "mean_difference": 0.175, "mean_absolute_difference_as_percent_of_the_mean_size": 0.0, "mean_absolute_difference_in_changes_between_members_as_percent_of_their_mean_size": 1.1}}}, {"quantity": "N 1s binding energy from the clean face's vacuum level, in eV", "methods_and_checks": ["Plane-wave PAW DFT in VASP 6.6.1, as the difference of total energies with and without a core hole, corrected on a surface for the hole's periodic images. Each functional takes the same structure, which r²SCAN+rVV10 in our DFT code relaxed, mostly from a learned potential's proposal. Each element's binding energies are tied to one measured line, so the functionals' agreement on their size shows little, and it's their changes between members that test them. The runs have a frozen core, and on our test molecules r²SCAN's 2p shifts of Al, Si, P and S were on average 6 to 7% larger than all-electron PySCF's, by up to 0.6 eV, and some metals' were off by as large a share or more. A small shift whose initial- and final-state parts nearly cancel can be off by a larger one. A member with unlike atoms of an element gives the sort that its note names. Unless the quantity names an element, that atom can be of another element from one member to the next, as the one that binds comes first. Outside metals each face has its own zero, its vacuum level, so a change of binding energy between faces includes that of their potentials, and spectra wouldn't show it as it stands. Members can differ in their site and coverage, and their own records have the known errors."], "members": [{"member": "Si(100)-(2×1), with one H on each dimer atom", "note": "1s of N in C5H12CuNO, bonded to 3 C and Cu; its sort is unchecked against measurements", "r²SCAN": 404.68, "HSE06": 404.67, "PBEsol": 404.82}, {"member": "α-cristobalite SiO₂(101) with 4.9 single silanols per nm²", "note": "1s of N in C5H12CuNO, bonded to 3 C and Cu; its sort is unchecked against measurements", "r²SCAN": 406.34, "HSE06": 406.39, "PBEsol": 406.52}], "agreement": {"margin": 0.1, "all methods": {"on_each_member's_sign": {"agree": 2, "disagree": 0}, "on_each_pair's_order": {"agree": 1, "disagree": 0}}, "HSE06 against r²SCAN": {"on_each_member's_sign": {"agree": 2, "disagree": 0}, "on_each_pair's_order": {"agree": 1, "disagree": 0}, "mean_difference": 0.02, "mean_absolute_difference_as_percent_of_the_mean_size": 0.0, "mean_absolute_difference_in_changes_between_members_as_percent_of_their_mean_size": 3.6}, "PBEsol against r²SCAN": {"on_each_member's_sign": {"agree": 2, "disagree": 0}, "on_each_pair's_order": {"agree": 1, "disagree": 0}, "mean_difference": 0.16, "mean_absolute_difference_as_percent_of_the_mean_size": 0.0, "mean_absolute_difference_in_changes_between_members_as_percent_of_their_mean_size": 2.4}}}, {"quantity": "C 1s binding energy from the clean face's vacuum level, in eV", "methods_and_checks": ["Plane-wave PAW DFT in VASP 6.6.1, as the difference of total energies with and without a core hole, corrected on a surface for the hole's periodic images. Each functional takes the same structure, which r²SCAN+rVV10 in our DFT code relaxed, mostly from a learned potential's proposal. Each element's binding energies are tied to one measured line, so the functionals' agreement on their size shows little, and it's their changes between members that test them. The runs have a frozen core, and on our test molecules r²SCAN's 2p shifts of Al, Si, P and S were on average 6 to 7% larger than all-electron PySCF's, by up to 0.6 eV, and some metals' were off by as large a share or more. A small shift whose initial- and final-state parts nearly cancel can be off by a larger one. A member with unlike atoms of an element gives the sort that its note names. Unless the quantity names an element, that atom can be of another element from one member to the next, as the one that binds comes first. Outside metals each face has its own zero, its vacuum level, so a change of binding energy between faces includes that of their potentials, and spectra wouldn't show it as it stands. Members can differ in their site and coverage, and their own records have the known errors."], "members": [{"member": "Si(100)-(2×1), with one H on each dimer atom", "note": "1s of C in C5H12CuNO, bonded to H, O and 2 C; its sort is unchecked against measurements", "r²SCAN": 290.39, "HSE06": 290.35, "PBEsol": 290.46}, {"member": "α-cristobalite SiO₂(101) with 4.9 single silanols per nm²", "note": "1s of C in C5H12CuNO, bonded to 3 H and N; the mean of 1 at 291.73 and 1 at 292.28 in r²SCAN; its sort is unchecked against measurements", "r²SCAN": 292.0, "HSE06": 292.01, "PBEsol": 291.97}], "agreement": {"margin": 0.1, "all methods": {"on_each_member's_sign": {"agree": 2, "disagree": 0}, "on_each_pair's_order": {"agree": 1, "disagree": 0}}, "HSE06 against r²SCAN": {"on_each_member's_sign": {"agree": 2, "disagree": 0}, "on_each_pair's_order": {"agree": 1, "disagree": 0}, "mean_difference": -0.015, "mean_absolute_difference_as_percent_of_the_mean_size": 0.0, "mean_absolute_difference_in_changes_between_members_as_percent_of_their_mean_size": 3.1}, "PBEsol against r²SCAN": {"on_each_member's_sign": {"agree": 2, "disagree": 0}, "on_each_pair's_order": {"agree": 1, "disagree": 0}, "mean_difference": 0.02, "mean_absolute_difference_as_percent_of_the_mean_size": 0.0, "mean_absolute_difference_in_changes_between_members_as_percent_of_their_mean_size": 6.2}}}, {"quantity": "shift from the substrate's own line, of a surface atom that the species has changed, in eV", "methods_and_checks": ["Plane-wave PAW DFT in VASP 6.6.1, as the difference of total energies with and without a core hole, corrected on a surface for the hole's periodic images. Each functional takes the same structure, which r²SCAN+rVV10 in our DFT code relaxed, mostly from a learned potential's proposal. Each element's binding energies are tied to one measured line, so the functionals' agreement on their size shows little, and it's their changes between members that test them. The runs have a frozen core, and on our test molecules r²SCAN's 2p shifts of Al, Si, P and S were on average 6 to 7% larger than all-electron PySCF's, by up to 0.6 eV, and some metals' were off by as large a share or more. A small shift whose initial- and final-state parts nearly cancel can be off by a larger one. A member with unlike atoms of an element gives the sort that its note names. Unless the quantity names an element, that atom can be of another element from one member to the next, as the one that binds comes first. Outside metals each face has its own zero, its vacuum level, so a change of binding energy between faces includes that of their potentials, and spectra wouldn't show it as it stands. Members can differ in their site and coverage, and their own records have the known errors."], "members": [{"member": "Si(100)-(2×1), with one H on each dimer atom", "note": "2p3/2 of surface Si bonded to 3 Si, and to Cu of the species; its sort is unchecked against measurements", "r²SCAN": -0.2, "HSE06": -0.17, "PBEsol": -0.19}, {"member": "α-cristobalite SiO₂(101) with 4.9 single silanols per nm²", "note": "1s of surface O bonded to Si, and to Cu of the species; its sort is unchecked against measurements", "r²SCAN": -1.74, "HSE06": -1.71, "PBEsol": -1.63}], "agreement": {"margin": 0.1, "all methods": {"on_each_member's_sign": {"agree": 2, "disagree": 0}, "on_each_pair's_order": {"agree": 1, "disagree": 0}}, "HSE06 against r²SCAN": {"on_each_member's_sign": {"agree": 2, "disagree": 0}, "on_each_pair's_order": {"agree": 1, "disagree": 0}, "mean_difference": 0.03, "mean_absolute_difference_as_percent_of_the_mean_size": 3.1, "mean_absolute_difference_in_changes_between_members_as_percent_of_their_mean_size": 0.0}, "PBEsol against r²SCAN": {"on_each_member's_sign": {"agree": 2, "disagree": 0}, "on_each_pair's_order": {"agree": 1, "disagree": 0}, "mean_difference": 0.06, "mean_absolute_difference_as_percent_of_the_mean_size": 6.2, "mean_absolute_difference_in_changes_between_members_as_percent_of_their_mean_size": 6.5}}}]}